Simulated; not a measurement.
{"step": "HI* → H* + I*", "covered_by": "Me-amd*, 4 in the cell, or 2.5 a nm²", "abbreviations": {"Me-amd": "N,N'-dimethylacetamidinate, C4H9N2"}, "face": "Rh(111)", "about": "Part of a network of reactions for the thermal atomic layer deposition of Rh on itself. The slab was cut from the crystal at rev-vdW-DF2's lattice (a = 3.811 Å), and is 6.6 Å thick, with its lowest 50% of atoms held. In rev-vdW-DF2's tests of this slab with Cl, CO and an adatom, a finer k-mesh than the energies' moved an energy of adsorption by up to 0.01 eV (0.6%), a wider cell (where the site was the same) by 0.04 eV (2.1%), and more held layers by 0.06 eV (3.0%), where the percentages are of those energies' mean size. The clean slab has no moment in rev-vdW-DF2, but r²SCAN+rVV10 has a magnetic state that is 3 meV an atom lower, which isn't used.", "method": "Plane-wave PAW DFT in our DFT code. rev-vdW-DF2 made the structures and vibrations, from starts that learned potentials proposed, and r²SCAN+rVV10, optB88-vdW and RPBE are single points on those structures. optB88-vdW is close kin to rev-vdW-DF2, so their agreement shows little. RPBE has no dispersion, so it binds large fragments too weakly, to the slab and to each other. A star marks what is adsorbed. Energies are electronic, with no zero-point energy unless they say so. PET-MAD ran with D3 dispersion. The slab is Rh100, with its lowest 50 atoms held, in a cell of 1.57 nm² by 25 Å, with a dipole correction. Its k-mesh is 2×2 shifted for structures and 3×3 for energies, which are extrapolated from a Gaussian smearing of 0.2 eV. Each energy had a search for lower electronic states. rev-vdW-DF2's also tested for a magnet, and the other methods have spin only where it found one. In a bond or a structure the slab's atoms are marked (s) and the layer's (l), and z is from the slab's highest atom under the layer alone. Atoms count as bonded within 1.22 times the sum of their covalent radii plus 0.1 Å, and hollows of different stacking aren't told apart. Wavenumbers are with the slab held still, so by the reduced mass the stretch of a bond to one of its atoms is too low, by up to about half where that atom is much the lighter. The layer is held still too, so the stretch of a heavy atom's bond to one of its light atoms can be several times too low. The layer's copies are spectators, and whatever the equation names is added to them. Every structure has that same count, which stay whole on the slab but are arranged anew, and its energy is taken against the layer alone, as its own search arranged it, which needn't be the lowest way. What is added can squeeze the spectators into the rest of a small cell, which can cost more than on a wide face at this coverage. Only a metal atom that is added, bare or in a complex, may bond to spectators, and not if one of its ligands is their like. Any other bond to one counts as another species, and so as another step. Whether such a layer would form, or last at a process's temperature, isn't tested here. Each reactant and product is at its lowest found, in a cell of its own with the whole layer.", "the_layer_alone_in_rev-vdW-DF2": {"copies_by_their_bonds": {"N to 1 Rh (×2)": 4}}, "search": "The learned potential PET-MAD began 18 scans and 40 guesses with the bonds half made, tried tops in 80 further arrangements of the spectators, and refined the lowest. DFT tried 3 of its lowest paths, and a lower one may exist. Moves between sites, of the spectators too, are taken to be faster than the step.", "known_errors": ["Against 15 barriers of small molecules on Ru, Rh, Ir and NiAl, derived from measurements (three are those of functionals that match molecular beams, one of them RPBE), the mean absolute error was 0.41 eV (46% of the mean size) in rev-vdW-DF2, 0.50 (55%) in r²SCAN+rVV10, 0.35 (39%) in optB88-vdW and 0.16 (18%) in RPBE. On average rev-vdW-DF2 put the 7 from the gas 0.56 eV (77%) too low, the 5 splittings on the surface 0.29 eV (31%) too low and the 3 recombinations 0.28 eV (22%) too high. In rev-vdW-DF2, 29 differences between them of over 0.2 eV (0.87 on average) were 58% off, and 86% had the right sign. So rev-vdW-DF2 missed our pass mark (0.2 eV and 25%, with differences under 50% off and 85% right in sign). RPBE met it. Trends between faces are barely tested. No measured case had a halogen, a precursor or a large ligand, or was on Mo or a silicide.", "That check is of clean faces. Among spectators only two values were checked, water's binding among O on Ru and CO's barrier to burning among O on Rh (with 0.44 of a layer, against the measured 0.5), and the mean absolute error was 0.18 eV (20% of the mean size) in rev-vdW-DF2, 0.33 (37%) in r²SCAN+rVV10, 0.18 (21%) in optB88-vdW and 0.27 (30%) in RPBE. These are too few for a pass.", "A lower arrangement may exist. A fragment that is no step's reactant has seldom had such a start.", "Of 161 random states and tops on covered faces, a search twice as long from another seed found one lower by over 0.1 eV for 29 (18%), by 1.12 eV at most, and only a higher one for 25. It found one for 1 of the 2 that had none.", "In 14 random cases with no spin in the narrower cells, VASP's r²SCAN+rVV10 gave the saddles' heights over their two ends within 0.008 eV of this program's on average (1.0% of their mean size), and 0.04 eV at worst."], "outcome": "The top is a saddle that was converged on DFT's forces, with a negative curvature along its mode. DFT relaxations from its two sides gave the structures before and after it. Those could stop at 0.05 eV/Å, so either may be a shelf and no true minimum. The saddle's mode hardly changes the reacting I–H distance, so it's mainly another motion, such as a turn, a slide or an approach to the slab.", "top_above_the_reactants_eV": {"covered": {"rev-vdW-DF2": 0.02, "r²SCAN+rVV10": 0.03, "optB88-vdW": 0.04, "RPBE": 0.09, "range": "0.07 eV, of values near zero (0.02 eV without RPBE)"}}, "top_above_the_free_molecule_eV": {"covered": {"rev-vdW-DF2": -0.74, "r²SCAN+rVV10": -0.88, "optB88-vdW": -0.72, "RPBE": 0.35, "range": "1.23 eV, 183% of their mean size (0.16 eV without RPBE)", "signs": "differ, but only by RPBE's"}}, "top_above_the_products_eV": {"covered": {"rev-vdW-DF2": 2.07, "r²SCAN+rVV10": 2.31, "optB88-vdW": 2.03, "RPBE": 2.11, "range": "0.28 eV, 13% of their mean size (0.28 eV without RPBE)"}}, "reaction_energy_eV": {"covered": {"rev-vdW-DF2": -2.05, "r²SCAN+rVV10": -2.28, "optB88-vdW": -1.99, "RPBE": -2.02, "range": "0.29 eV, 14% of their mean size (0.29 eV without RPBE)", "signs": "agree"}, "clean": {"rev-vdW-DF2": -2.03, "r²SCAN+rVV10": -2.27, "optB88-vdW": -1.93, "RPBE": -1.83}}, "rates": {"about": "By transition-state theory, at kT/h over the highest in free energy of the top and the two sides, with no tunnelling, diffusion or count of equivalent paths. Where two fragments meet, a constant is per site, and is to be multiplied by both coverages. The adsorbate's atoms vibrate harmonically on a rigid slab, with imaginary modes and those under 50 cm⁻¹ raised to that, which understates the entropy of what is loosely bound. They leave out the layer's own vibrations and the entropy of its arrangements.", "°C": [200, 300, 400], "forward": {"rev-vdW-DF2_zero_point_change_to_the_top_eV": -0.01, "rev-vdW-DF2_prefactor_over_the_top_at_300_°C_per_s": "3.6e+12", "log10_rate_constant_per_s": {"rev-vdW-DF2": [12.4, 12.4, 12.5], "r²SCAN+rVV10": [12.4, 12.4, 12.5], "optB88-vdW": [12.2, 12.3, 12.3], "RPBE": [11.7, 11.9, 12.0], "range": [0.7, 0.5, 0.5], "range_without_RPBE": [0.2, 0.1, 0.2]}}, "backward": {"rev-vdW-DF2_zero_point_change_to_the_top_eV": -0.05, "rev-vdW-DF2_prefactor_over_the_top_at_300_°C_per_s": "1.5e+13", "log10_rate_constant_per_s": {"rev-vdW-DF2": [-8.5, -4.6, -1.9], "r²SCAN+rVV10": [-11.0, -6.7, -3.7], "optB88-vdW": [-8.1, -4.3, -1.7], "RPBE": [-8.9, -5.0, -2.2], "range": [2.9, 2.4, 2.0], "range_without_RPBE": [2.9, 2.4, 2.0]}}, "from_the_gas": {"about": "Of an ideal gas that is trapped at every collision, and then either leaves or takes this step, on 15 sites a nm². It assumes a free way to where the path begins, which may be a ready hole in the layer, so the real chance may be orders of magnitude lower.", "collisions_per_site_and_s_at_10_Pa": [7100.0, 6500.0, 6000.0], "log10_chance_per_collision_if_the_way_in_is_free": {"rev-vdW-DF2": [0.0, 0.0, 0.0], "r²SCAN+rVV10": [0.0, 0.0, 0.0], "optB88-vdW": [0.0, 0.0, 0.0], "RPBE": [-6.0, -5.3, -4.8], "range": [6.0, 5.3, 4.8], "range_without_RPBE": [0.0, 0.0, 0.0]}}}, "in_rev-vdW-DF2": {"apart": {"HI*": "I to 3 Rh", "H*": "H to 3 Rh", "I*": "I to 3 Rh"}, "along_the_path": {"before": {"eV_against_the_top_on_the_structures_mesh": -0.01, "parting_I1–H2_Å": 1.74, "bonded": "I to 3 Rh"}, "top": {"eV_against_the_top_on_the_structures_mesh": 0.0, "parting_I1–H2_Å": 1.74, "bonded": "I to 3 Rh"}, "after": {"eV_against_the_top_on_the_structures_mesh": -1.89, "parting_I1–H2_Å": 4.11, "bonded": "I to 3 Rh; H to 3 Rh"}}, "at_the_top": {"bonds_to_the_slab_Å": {"I1–Rh(s)": [2.66, 2.69, 3.14]}, "own_bonds_Å": {"I1–H2": 1.74}, "bader_charge_e": 0.1, "bader_charges_e": {"I1": 0.21, "H2": -0.11}, "work_function_eV": {"the_layer_alone": 3.09, "with_it": 3.05}, "wavenumbers_cm-1": "311i 49 68 102 325 1461", "to_the_nearest_spectators_Å": ["H2–H(l) 2.20", "H2–H(l) 3.52", "I1–N(l) 3.53"], "structure_Å": "I1 0.00 0.00 2.19; H2 -0.09 1.69 2.57; Rh(s) 1.39 0.26 -0.10; Rh(s) 0.03 -2.13 -0.12; Rh(s) -1.33 0.26 -0.11; H(l) 1.17 3.35 3.29; H(l) -2.09 4.55 2.11; N(l) 2.88 -2.03 2.04"}}, "notes": ["On the clean face's lowest proposed path DFT found no saddle, as it only falls towards the products, so there is no top to compare.", "Some of the clean face's values are from a cell of another width.", "In RPBE the reactant lies above the free molecule at this structure, so barriers and rates from that state mean little there."], "doubts": ["The barrier to getting through the layer from the gas has no estimate here, and may be what limits this step.", "Some of these results are doubtful; see the notes after them."], "notes_on_the_results": {"doubts": ["In rev-vdW-DF2 1 of 2 starts of HI* on the clean face didn't stay as they were. The lowest of those became H* + I*, 1.99 eV below the given state, which may be short-lived."]}, "run_times": ["a search for a fragment's layers with the learned potential PET-MAD (220 atoms): 6,507 s on 16 vCPUs (AMD EPYC).", "anneals by molecular dynamics, and relaxations with a learned potential, and not DFT (160 atoms): 91 s on one shared H100.", "relaxations with a learned potential, and not DFT (160 atoms): 2 s on one shared H100.", "rev-vdW-DF2 relaxation of a slab in our DFT code, 4 runs (160 atoms): 304 to 665 s each on 16 vCPUs (AMD EPYC).", "rev-vdW-DF2 single point on a slab in our DFT code, with a search for lower electronic states, 2 runs (160 atoms): 145 to 1,406 s each on 16 vCPUs (AMD EPYC, Intel Xeon).", "a search for a fragment's poses with the learned potential PET-MAD (102 atoms): 265 s on 16 vCPUs (Intel Xeon).", "a search for a step's saddles with the learned potential PET-MAD, 2 runs (102 to 162 atoms): 2,678 to 4,702 s each on 16 vCPUs (Intel Xeon).", "a search for a fragment's poses among spectators with the learned potential PET-MAD (162 atoms): 877 s on 16 vCPUs (Intel Xeon).", "rev-vdW-DF2 search for a saddle and its ends in our DFT code, with the learned potential PET-MAD choosing the steps (162 atoms): 5,581 s on 16 vCPUs (AMD EPYC).", "r²SCAN+rVV10 single point on a slab in our DFT code, with a search for lower electronic states, 2 runs (160 to 162 atoms): 426 to 670 s each on 16 vCPUs (AMD EPYC, Intel Xeon).", "optB88-vdW single point on a slab in our DFT code, with a search for lower electronic states, 2 runs (160 to 162 atoms): 123 to 606 s each on 16 vCPUs (AMD EPYC, Intel Xeon).", "RPBE single point on a slab in our DFT code, with a search for lower electronic states, 2 runs (160 to 162 atoms): 163 to 175 s each on 16 vCPUs (AMD EPYC, Intel Xeon).", "a run of our DFT code that needed more memory (162 atoms): 276 s on 16 vCPUs (AMD EPYC).", "rev-vdW-DF2 single point on a slab in our DFT code, with a search for lower electronic states (162 atoms): 1,121 s on 32 vCPUs (Intel Xeon).", "rev-vdW-DF2 force constants of an adsorbate by finite differences in our DFT code (162 atoms): 596 s on 16 vCPUs (Intel Xeon)."]}